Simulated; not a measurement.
{"formula": "ZnNi2IrO6", "space_group": "R3", "property": "magnetic ground state among collinear orders", "method": {"name": "r²SCAN+U (U = 2.4 eV on Ni)", "program": "dft", "known_error": "On oxides and halides with a U in our tests, it told rightly whether a magnet has a net moment or is an antiferromagnet in 158 of 184, missed measured ordered moments by 0.3 μB on average, and gave an order to 10 of 11 that really have none. Its competing phases and elements may have used any of our builds. Put on one zero, their energies agreed within 0.13 meV per atom in nine of ten, but about one magnetic run in fifty ended in another state."}, "notes": ["The moments are spins alone, and a site's is that within a sphere whose radius is about 0.4 of its atom's shortest bond. That holds only a third to three quarters of a 4d or 5d ion's spin.", "A label such as Ni1 counts that element's sites, in the structure's order.", "The values with spin–orbit coupling rest on a further run, with no atom moved and the spins started along c. All the others leave it out.", "The magnetic orders were compared without spin–orbit coupling, which is strong on Ir, and can change which is lowest."], "caution": "Some of these results are doubtful; see the notes after them.", "values": {"magnetic_order": "ferrimagnetic", "kind_of_order_is_decided_in_this_method": true, "net_moment_μB_per_formula_unit": 1.0, "magnetisation_T": 0.11, "site_moments_μB": {"Zn": -0.03, "Ni1": 1.58, "Ni2": 1.54, "Ir": -0.98, "O1": -0.19, "O2": -0.04}, "with_spin_orbit": {"sizes_of_spin_moments_μB": {"Ni": 1.56, "Ir": 0.91, "O": {"from": 0.03, "to": 0.18}}, "net_spin_moment_μB_per_formula_unit": 1.16}, "without_it_on_the_same_k_points": {"sizes_of_spin_moments_μB": {"Ni": 1.56, "Ir": 0.98, "O": {"from": 0.04, "to": 0.19}}, "net_spin_moment_μB_per_formula_unit": 1.0}, "list_of_orders": [{"order": "the ground state's order (spins opposed in all of the Ir–Ni2 pairs at 2.74 Å, all of the Ir–Ni1 pairs at 2.96 Å, all of the Ir–Ni2 pairs at 3.45 Å and none of the Ni1–Ni2 pairs at 3.78 Å)", "energy_meV_per_magnetic_atom": 0}, {"order": "spins opposed in none of the Ir–Ni2 pairs at 2.74 Å, all of the Ir–Ni1 pairs at 2.96 Å, all of the Ir–Ni2 pairs at 3.45 Å and all of the Ni1–Ni2 pairs at 3.78 Å", "energy_meV_per_magnetic_atom": 23}, {"order": "spins opposed in all of the Ir–Ni2 pairs at 2.74 Å, 2/3 of the Ir–Ni1 pairs at 2.96 Å, 2/3 of the Ir–Ni2 pairs at 3.45 Å and 1/3 of the Ni1–Ni2 pairs at 3.78 Å", "energy_meV_per_magnetic_atom": 35}]}, "structure": {"cell": {"a": 5.088, "c": 13.686}, "sites": [["Zn", "3a", 0, 0, 0], ["Ni", "3a", 0, 0, 0.211], ["Ni", "3a", 0, 0, 0.7186], ["Ir", "3a", 0, 0, 0.5181], ["O", "9b", 0.0068, 0.3568, 0.7834], ["O", "9b", 0.0413, 0.6736, 0.2787]], "relaxed_in": "r²SCAN+U (U = 2.4 eV on Ni)", "starting_structure": "a calculated one from the Alexandria database"}, "ground_state": {"method": "r²SCAN+U", "program": "dft", "energy_above_hull_meV_per_atom": 50}, "notes_on_the_results": {"notes": ["By their coarse meshes of k-points, the list's energies can be several meV off.", "Spins are opposed in all of the Ir–Ni2 pairs at 2.74 Å and in all of the Ir–Ni1 pairs at 2.96 Å.", "This is the lowest state found from 17 collinear starts. The list's distances and energies, per Ni or Ir atom, are from rougher runs with fewer k-points, on the structure relaxed from parallel spins. Some spins of a parallel start turned over by themselves, so there is no relaxed parallel state to compare with. The list leaves out further states, from +44 up.", "The electrons with a U may settle in several states, and this is the lowest that a search found in this cell.", "The crystal has moments on Ir, which has no U, and in our tests on such compounds so narrow a gap in r²SCAN+U was typically a seventh of HSE06's."]}}